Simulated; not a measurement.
{"material": "amorphous Hf₀.₈Al₀.₂O₁.₆₃N₀.₁₈ on 4H-SiC", "family": "amorphous insulators on GaN and silicon carbide", "design": {"channel": "4H-SiC", "host": "Hf", "guest": "Al", "share": 0.2, "nitrogen": 0.1}, "what": "one periodic stack of amorphous Hf₀.₈Al₀.₂O₁.₆₃N₀.₁₈ and 4H-SiC(0001), with two interfaces", "formula": "Al7Hf28C120H24N7O68Si120", "method": "Quenched from the melt with the learned potential PET-MAD, and partly relaxed in r²SCAN with the channel's inner planes held. The barriers use this stack's line-up, HSE06 edges for the channel, and dielectric-dependent PBE0 edges for the vibrating glass. The channel is two mirrored halves, whose backs are capped with hydrogen and face each other across a gap.", "check_against_measurements": {"summary": "Barriers for holes were compared with 18 photoemission values from three groups, mostly of simple oxides on GaN. A change of insulator within one group's values was 0.63 eV off, against 1.03 eV for predicting no change, but among the metal oxides alone it was hardly better than predicting no change. Barriers for electrons failed the same check (1.6 eV off, no better than no change), and oxynitrides, the interface's own dipole and the other properties are unchecked.", "properties": {"barrier for holes": {"bar": "missed, with an error in a change of 0.63 eV, where 0.5 was allowed and predicting no change gives 1.03", "least_change_taken_as_resolved": "0.65 eV"}}, "failed": {"barrier for electrons": "an error in a change of 1.63 eV, against a bar of 0.50 and 1.60 for predicting no change"}}, "known_limit": "Against 12 measured cases on GaN and SiC, ten of this method's conduction edges were within about 0.8 eV, as often high as low. MgO's was about 3 eV too low, and that of an oxide of Al and Ti 1.5 eV too high. So a change in the barrier for electrons between insulators was no better than predicting none.", "caveats": ["By our own rule, a cell is partly crystallised if its cations' strongest Bragg peak is over half a perfect crystal's. Glassy ones have 0.15 to 0.4 of it, and some lie between.", "The hybrid's gaps of these glasses can miss those of real films by about 2 eV either way. Silica's is 9.9 eV against a measured 8.9 (Afanas'ev and Stesmans, 2000), and MgO's barriers on GaN are 2.3 eV for holes and 0.1 for electrons, against a measured 1.2 and 2.8 (Supardan and colleagues, 2019)."], "against_photoemission": "This very pair wasn't compared. In the check's HfO₂ on 4H-SiC, the insulator's conduction edge over the channel's valence edge is 0.23 eV above one group's measured value, and the barrier for holes is 0.57 eV above one group's measured value. Nitrogen moves the valence edge, and this design may miss by another amount.", "quench_ps": 13.8, "partly_crystallised": false, "strongest_bragg_peak_of_the_cations": 0.311, "barriers_ev": {"electrons": 1.059, "holes": 1.195}, "r2scan_gap_at_one_k_point_ev": 2.406, "largest_force_left_ev_angstrom": 0.04, "structure_from_learned_potential": {"lattice_angstrom": [[9.228, 5.328, 0.0], [-9.228, 5.328, 0.0], [0.0, 0.0, 43.35]], "sites_fractional": [["Si", 0.0018, 0.5064, 0.6323], ["Si", 0.1688, 0.8382, 0.631], ["Si", 0.0031, 0.0031, 0.633], ["Si", 0.1686, 0.3412, 0.633], ["Si", 0.3413, 0.6725, 0.6314], ["Si", 0.3363, 0.1686, 0.6334], ["Si", 0.5024, 0.501, 0.6316], ["Si", 0.6722, 0.8417, 0.6319], ["Si", 0.501, 0.0059, 0.6314], ["Si", 0.671, 0.3392, 0.6325], ["Si", 0.835, 0.6724, 0.6307], ["Si", 0.8391, 0.1725, 0.6343], ["C", 0.1707, 0.67, 0.6184], ["C", 0.3351, 0.0045, 0.6171], ["C", 0.17, 0.1724, 0.6196], ["C", 0.336, 0.5031, 0.6176], ["C", 0.5046, 0.8399, 0.6173], ["C", 0.502, 0.3345, 0.6178], ["C", 0.6668, 0.6713, 0.618], ["C", 0.8383, 0.0068, 0.6181], ["C", 0.6719, 0.1714, 0.619], ["C", 0.8362, 0.5048, 0.6174], ["C", 0.0023, 0.8382, 0.617], ["C", 0.0016, 0.3386, 0.6186], ["Si", 0.1671, 0.6669, 0.5742], ["Si", 0.3336, 0.0011, 0.5738], ["Si", 0.1674, 0.1677, 0.5749], ["Si", 0.3335, 0.5001, 0.574], ["Si", 0.5008, 0.8344, 0.5738], ["Si", 0.5, 0.333, 0.5742], ["Si", 0.6664, 0.6675, 0.5741], ["Si", 0.8342, 0.0015, 0.5743], ["Si", 0.6679, 0.1675, 0.5746], ["Si", 0.8338, 0.5005, 0.574], ["Si", 0.0003, 0.8344, 0.5738], ["Si", 0.9998, 0.3339, 0.5744], ["C", 0.1667, 0.5, 0.5597], ["C", 0.3333, 0.8333, 0.5597], ["C", 0.1667, 1.0, 0.5597], ["C", 0.3333, 0.3333, 0.5597], ["C", 0.5, 0.6667, 0.5597], ["C", 0.5, 0.1667, 0.5597], ["C", 0.6667, 0.5, 0.5597], ["C", 0.8333, 0.8333, 0.5597], ["C", 0.6667, 1.0, 0.5597], ["C", 0.8333, 0.3333, 0.5597], ["C", 0.0, 0.6667, 0.5597], ["C", 0.0, 0.1667, 0.5597], ["Si", 0.1667, 0.5, 0.516], ["Si", 0.3333, 0.8333, 0.516], ["Si", 0.1667, 1.0, 0.516], ["Si", 0.3333, 0.3333, 0.516], ["Si", 0.5, 0.6667, 0.516], ["Si", 0.5, 0.1667, 0.516], ["Si", 0.6667, 0.5, 0.516], ["Si", 0.8333, 0.8333, 0.516], ["Si", 0.6667, 1.0, 0.516], ["Si", 0.8333, 0.3333, 0.516], ["Si", 0.0, 0.6667, 0.516], ["Si", 0.0, 0.1667, 0.516], ["C", 0.1667, 0.6667, 0.5014], ["C", 0.3333, 0.0, 0.5014], ["C", 0.1667, 0.1667, 0.5014], ["C", 0.3333, 0.5, 0.5014], ["C", 0.5, 0.8333, 0.5014], ["C", 0.5, 0.3333, 0.5014], ["C", 0.6667, 0.6667, 0.5014], ["C", 0.8333, 0.0, 0.5014], ["C", 0.6667, 0.1667, 0.5014], ["C", 0.8333, 0.5, 0.5014], ["C", 0.0, 0.8333, 0.5014], ["C", 0.0, 0.3333, 0.5014], ["Si", 0.1667, 0.6667, 0.4579], ["Si", 0.3333, 0.0, 0.4579], ["Si", 0.1667, 0.1667, 0.4579], ["Si", 0.3333, 0.5, 0.4579], ["Si", 0.5, 0.8333, 0.4579], ["Si", 0.5, 0.3333, 0.4579], ["Si", 0.6667, 0.6667, 0.4579], ["Si", 0.8333, 0.0, 0.4579], ["Si", 0.6667, 0.1667, 0.4579], ["Si", 0.8333, 0.5, 0.4579], ["Si", 0.0, 0.8333, 0.4579], ["Si", 0.0, 0.3333, 0.4579], ["C", 1.0, 0.5, 0.4435], ["C", 0.1667, 0.8333, 0.4435], ["C", 0.0, 0.0, 0.4435], ["C", 0.1667, 0.3333, 0.4435], ["C", 0.3333, 0.6667, 0.4435], ["C", 0.3333, 0.1667, 0.4435], ["C", 0.5, 0.5, 0.4435], ["C", 0.6667, 0.8333, 0.4435], ["C", 0.5, 1.0, 0.4435], ["C", 0.6667, 0.3333, 0.4435], ["C", 0.8333, 0.6667, 0.4435], ["C", 0.8333, 0.1667, 0.4435], ["Si", 1.0, 0.5, 0.3998], ["Si", 0.1667, 0.8333, 0.3998], ["Si", 0.0, 0.0, 0.3998], ["Si", 0.1667, 0.3333, 0.3998], ["Si", 0.3333, 0.6667, 0.3998], ["Si", 0.3333, 0.1667, 0.3998], ["Si", 0.5, 0.5, 0.3998], ["Si", 0.6667, 0.8333, 0.3998], ["Si", 0.5, 1.0, 0.3998], ["Si", 0.6667, 0.3333, 0.3998], ["Si", 0.8333, 0.6667, 0.3998], ["Si", 0.8333, 0.1667, 0.3998], ["C", 0.1667, 0.6667, 0.3853], ["C", 0.3333, 0.0, 0.3853], ["C", 0.1667, 0.1667, 0.3853], ["C", 0.3333, 0.5, 0.3853], ["C", 0.5, 0.8333, 0.3853], ["C", 0.5, 0.3333, 0.3853], ["C", 0.6667, 0.6667, 0.3853], ["C", 0.8333, 0.0, 0.3853], ["C", 0.6667, 0.1667, 0.3853], ["C", 0.8333, 0.5, 0.3853], ["C", 0.0, 0.8333, 0.3853], ["C", 0.0, 0.3333, 0.3853], ["H", 0.1667, 0.6667, 0.3606], ["H", 0.3333, 0.0, 0.3606], ["H", 0.1667, 0.1667, 0.3606], ["H", 0.3333, 0.5, 0.3606], ["H", 0.5, 0.8333, 0.3606], ["H", 0.5, 0.3333, 0.3606], ["H", 0.6667, 0.6667, 0.3606], ["H", 0.8333, 0.0, 0.3606], ["H", 0.6667, 0.1667, 0.3606], ["H", 0.8333, 0.5, 0.3606], ["H", 0.0, 0.8333, 0.3606], ["H", 0.0, 0.3333, 0.3606], ["Si", 0.0014, 0.5059, 0.0026], ["Si", 0.1613, 0.836, 0.0008], ["Si", 0.9913, 0.998, 0.0011], ["Si", 0.1634, 0.3354, 0.0001], ["Si", 0.3329, 0.6696, 0.9991], ["Si", 0.332, 0.1678, 0.9981], ["Si", 0.4976, 0.4998, 0.9976], ["Si", 0.6613, 0.8366, 0.0007], ["Si", 0.4958, 0.9989, 0.9983], ["Si", 0.6709, 0.3348, 0.9992], ["Si", 0.8302, 0.6687, 0.9992], ["Si", 0.8302, 0.1684, 0.0026], ["C", 0.1678, 0.6715, 0.0148], ["C", 0.3308, 0.0015, 0.0134], ["C", 0.1634, 0.1664, 0.0132], ["C", 0.3325, 0.5015, 0.0139], ["C", 0.496, 0.8346, 0.0149], ["C", 0.5012, 0.3345, 0.0127], ["C", 0.6637, 0.6681, 0.0131], ["C", 0.8291, 0.0016, 0.0158], ["C", 0.6623, 0.1663, 0.0142], ["C", 0.8324, 0.5035, 0.0146], ["C", 0.9952, 0.8336, 0.015], ["C", 0.9977, 0.3359, 0.0153], ["Si", 0.1676, 0.6679, 0.0584], ["Si", 0.3332, 0.0004, 0.0576], ["Si", 0.1666, 0.1667, 0.0576], ["Si", 0.3339, 0.5006, 0.0576], ["Si", 0.499, 0.8334, 0.0581], ["Si", 0.5002, 0.3335, 0.0572], ["Si", 0.6658, 0.6665, 0.0575], ["Si", 0.8325, 0.0, 0.0588], ["Si", 0.6651, 0.1663, 0.0581], ["Si", 0.8327, 0.5007, 0.0583], ["Si", 0.999, 0.8331, 0.0584], ["Si", 1.0, 0.3338, 0.0587], ["C", 0.1667, 0.5, 0.0725], ["C", 0.3333, 0.8333, 0.0725], ["C", 0.1667, 1.0, 0.0725], ["C", 0.3333, 0.3333, 0.0725], ["C", 0.5, 0.6667, 0.0725], ["C", 0.5, 0.1667, 0.0725], ["C", 0.6667, 0.5, 0.0725], ["C", 0.8333, 0.8333, 0.0725], ["C", 0.6667, 1.0, 0.0725], ["C", 0.8333, 0.3333, 0.0725], ["C", 0.0, 0.6667, 0.0725], ["C", 0.0, 0.1667, 0.0725], ["Si", 0.1667, 0.5, 0.1162], ["Si", 0.3333, 0.8333, 0.1162], ["Si", 0.1667, 1.0, 0.1162], ["Si", 0.3333, 0.3333, 0.1162], ["Si", 0.5, 0.6667, 0.1162], ["Si", 0.5, 0.1667, 0.1162], ["Si", 0.6667, 0.5, 0.1162], ["Si", 0.8333, 0.8333, 0.1162], ["Si", 0.6667, 1.0, 0.1162], ["Si", 0.8333, 0.3333, 0.1162], ["Si", 0.0, 0.6667, 0.1162], ["Si", 0.0, 0.1667, 0.1162], ["C", 0.1667, 0.6667, 0.1307], ["C", 0.3333, 0.0, 0.1307], ["C", 0.1667, 0.1667, 0.1307], ["C", 0.3333, 0.5, 0.1307], ["C", 0.5, 0.8333, 0.1307], ["C", 0.5, 0.3333, 0.1307], ["C", 0.6667, 0.6667, 0.1307], ["C", 0.8333, 0.0, 0.1307], ["C", 0.6667, 0.1667, 0.1307], ["C", 0.8333, 0.5, 0.1307], ["C", 0.0, 0.8333, 0.1307], ["C", 0.0, 0.3333, 0.1307], ["Si", 0.1667, 0.6667, 0.1743], ["Si", 0.3333, 0.0, 0.1743], ["Si", 0.1667, 0.1667, 0.1743], ["Si", 0.3333, 0.5, 0.1743], ["Si", 0.5, 0.8333, 0.1743], ["Si", 0.5, 0.3333, 0.1743], ["Si", 0.6667, 0.6667, 0.1743], ["Si", 0.8333, 0.0, 0.1743], ["Si", 0.6667, 0.1667, 0.1743], ["Si", 0.8333, 0.5, 0.1743], ["Si", 0.0, 0.8333, 0.1743], ["Si", 0.0, 0.3333, 0.1743], ["C", 1.0, 0.5, 0.1886], ["C", 0.1667, 0.8333, 0.1886], ["C", 0.0, 0.0, 0.1886], ["C", 0.1667, 0.3333, 0.1886], ["C", 0.3333, 0.6667, 0.1886], ["C", 0.3333, 0.1667, 0.1886], ["C", 0.5, 0.5, 0.1886], ["C", 0.6667, 0.8333, 0.1886], ["C", 0.5, 1.0, 0.1886], ["C", 0.6667, 0.3333, 0.1886], ["C", 0.8333, 0.6667, 0.1886], ["C", 0.8333, 0.1667, 0.1886], ["Si", 1.0, 0.5, 0.2323], ["Si", 0.1667, 0.8333, 0.2323], ["Si", 0.0, 0.0, 0.2323], ["Si", 0.1667, 0.3333, 0.2323], ["Si", 0.3333, 0.6667, 0.2323], ["Si", 0.3333, 0.1667, 0.2323], ["Si", 0.5, 0.5, 0.2323], ["Si", 0.6667, 0.8333, 0.2323], ["Si", 0.5, 1.0, 0.2323], ["Si", 0.6667, 0.3333, 0.2323], ["Si", 0.8333, 0.6667, 0.2323], ["Si", 0.8333, 0.1667, 0.2323], ["C", 0.1667, 0.6667, 0.2469], ["C", 0.3333, 0.0, 0.2469], ["C", 0.1667, 0.1667, 0.2469], ["C", 0.3333, 0.5, 0.2469], ["C", 0.5, 0.8333, 0.2469], ["C", 0.5, 0.3333, 0.2469], ["C", 0.6667, 0.6667, 0.2469], ["C", 0.8333, 0.0, 0.2469], ["C", 0.6667, 0.1667, 0.2469], ["C", 0.8333, 0.5, 0.2469], ["C", 0.0, 0.8333, 0.2469], ["C", 0.0, 0.3333, 0.2469], ["H", 0.1667, 0.6667, 0.2716], ["H", 0.3333, 0.0, 0.2716], ["H", 0.1667, 0.1667, 0.2716], ["H", 0.3333, 0.5, 0.2716], ["H", 0.5, 0.8333, 0.2716], ["H", 0.5, 0.3333, 0.2716], ["H", 0.6667, 0.6667, 0.2716], ["H", 0.8333, 0.0, 0.2716], ["H", 0.6667, 0.1667, 0.2716], ["H", 0.8333, 0.5, 0.2716], ["H", 0.0, 0.8333, 0.2716], ["H", 0.0, 0.3333, 0.2716], ["Hf", 0.3699, 0.1235, 0.7729], ["Hf", 0.4958, 0.9243, 0.8155], ["O", 0.6712, 0.3468, 0.67], ["O", 0.5134, 0.1138, 0.8363], ["N", 0.3326, 0.6767, 0.9588], ["O", 0.4325, 0.3233, 0.8394], ["O", 0.5111, 0.798, 0.8496], ["O", 0.3692, 0.6785, 0.6691], ["O", 0.954, 0.9694, 0.9638], ["O", 0.0357, 0.2704, 0.7893], ["N", 0.9652, 0.7563, 0.849], ["Hf", 0.3003, 0.1781, 0.9157], ["O", 0.1381, 0.6544, 0.7856], ["Hf", 0.8638, 0.0105, 0.702], ["N", 0.7031, 0.6033, 0.8936], ["N", 0.6157, 0.5783, 0.7822], ["Hf", 0.3233, 0.4915, 0.9354], ["O", 0.4971, 0.7883, 0.7812], ["O", 0.1058, 0.9978, 0.918], ["O", 0.0146, 0.1937, 0.7269], ["N", 0.4963, 0.4952, 0.9575], ["O", 0.2595, 0.0665, 0.8747], ["Hf", 0.6438, 0.7579, 0.8811], ["O", 0.3756, 0.931, 0.7777], ["O", 0.1876, 0.5159, 0.7246], ["O", 0.2911, 0.8107, 0.8369], ["O", 0.3758, 0.3663, 0.7221], ["Al", 0.9982, 0.8793, 0.7551], ["O", 0.7022, 0.5071, 0.7234], ["O", 0.327, 0.7982, 0.9062], ["Al", 0.1194, 0.1992, 0.7632], ["O", 0.492, 0.9887, 0.9608], ["O", 0.8446, 0.8544, 0.732], ["O", 0.9122, 0.2006, 0.9071], ["O", 0.709, 0.0836, 0.8082], ["O", 0.997, 0.0015, 0.6707], ["O", 0.2835, 0.5281, 0.7858], ["O", 0.2304, 0.3138, 0.9041], ["O", 0.0468, 0.1369, 0.8533], ["Hf", 0.9064, 0.6056, 0.7014], ["Al", 0.5776, 0.4439, 0.8659], ["O", 0.8346, 0.6741, 0.6679], ["N", 0.2288, 0.0217, 0.8105], ["Hf", 0.3449, 0.5026, 0.6993], ["O", 0.167, 0.8428, 0.6682], ["Al", 0.8734, 0.5966, 0.8791], ["O", 0.5953, 0.2915, 0.7849], ["O", 0.6814, 0.8642, 0.6702], ["O", 0.876, 0.4295, 0.7953], ["O", 0.5831, 0.5969, 0.8425], ["Hf", 0.6495, 0.7651, 0.7572], ["Hf", 0.8158, 0.0091, 0.9338], ["O", 0.0077, 0.7195, 0.9097], ["Hf", 0.0022, 0.3646, 0.7053], ["Hf", 0.6575, 0.4814, 0.9322], ["O", 0.5088, 0.3258, 0.9014], ["Hf", 0.4113, 0.4615, 0.8072], ["O", 0.1339, 0.8263, 0.9626], ["O", 0.8247, 0.4421, 0.9069], ["O", 0.8978, 0.4402, 0.7291], ["O", 0.1154, 0.4888, 0.9115], ["Hf", 0.0765, 0.3293, 0.8732], ["O", 0.1583, 0.344, 0.9628], ["O", 0.9948, 0.509, 0.6713], ["Al", 0.9779, 0.8356, 0.9386], ["O", 0.7547, 0.8717, 0.7952], ["Hf", 0.0249, 0.9508, 0.8731], ["O", 0.3027, 0.2809, 0.7798], ["Hf", 0.7804, 0.724, 0.8184], ["O", 0.0856, 0.5433, 0.8539], ["O", 0.3433, 0.1603, 0.672], ["O", 0.3324, 0.1666, 0.9606], ["O", 0.4923, 0.0018, 0.6693], ["O", 0.6548, 0.856, 0.963], ["Hf", 0.8993, 0.08, 0.8146], ["O", 0.814, 0.8946, 0.8501], ["O", 0.0015, 0.0287, 0.78], ["O", 0.0105, 0.5159, 0.9643], ["O", 0.7375, 0.4454, 0.85], ["O", 0.8546, 0.875, 0.9077], ["Hf", 0.3067, 0.7048, 0.7582], ["O", 0.7048, 0.3466, 0.9612], ["Hf", 0.722, 0.278, 0.823], ["Hf", 0.5167, 0.3252, 0.7007], ["O", 0.3349, 0.8389, 0.72], ["O", 0.4472, 0.1439, 0.7262], ["O", 0.4733, 0.6825, 0.726], ["O", 0.8318, 0.1709, 0.9642], ["O", 0.1677, 0.3663, 0.6712], ["Hf", 0.3046, 0.6732, 0.867], ["O", 0.676, 0.9613, 0.7259], ["O", 0.4925, 0.4843, 0.6696], ["O", 0.9136, 0.2775, 0.8405], ["O", 0.8314, 0.6709, 0.9604], ["N", 0.9195, 0.7215, 0.7834], ["Hf", 0.8975, 0.3506, 0.9343], ["O", 0.4313, 0.6209, 0.8979], ["O", 0.8591, 0.181, 0.6734], ["O", 0.1808, 0.0362, 0.7428], ["Al", 0.3545, 0.1309, 0.8407], ["Hf", 0.1169, 0.804, 0.8139], ["Hf", 0.5125, 0.8638, 0.6966], ["O", 0.2547, 0.4607, 0.8434], ["Hf", 0.1544, 0.6847, 0.933], ["O", 0.6275, 0.9128, 0.9097], ["Hf", 0.7565, 0.497, 0.7683], ["Hf", 0.2549, 0.9661, 0.7053], ["O", 0.0482, 0.7837, 0.7235], ["Hf", 0.0825, 0.4636, 0.8087], ["Al", 0.4805, 0.8465, 0.9377]]}, "structure_after_r2scan": {"lattice_angstrom": [[9.228, 5.328, 0.0], [-9.228, 5.328, 0.0], [0.0, 0.0, 43.35]], "sites_fractional": [["Si", 0.0017, 0.5022, 0.6323], ["Si", 0.168, 0.834, 0.631], ["Si", 0.0031, 0.9996, 0.6329], ["Si", 0.1683, 0.3379, 0.6329], ["Si", 0.3418, 0.6692, 0.6316], ["Si", 0.3362, 0.165, 0.6333], ["Si", 0.5023, 0.4974, 0.6315], ["Si", 0.6728, 0.8384, 0.6318], ["Si", 0.4995, 0.0013, 0.6319], ["Si", 0.6709, 0.3361, 0.6325], ["Si", 0.835, 0.6692, 0.6308], ["Si", 0.8393, 0.1687, 0.6346], ["C", 0.1709, 0.6667, 0.6184], ["C", 0.3345, 0.0009, 0.6171], ["C", 0.17, 0.1696, 0.6196], ["C", 0.336, 0.5001, 0.6176], ["C", 0.5047, 0.837, 0.6174], ["C", 0.5021, 0.3316, 0.6177], ["C", 0.6668, 0.6681, 0.6179], ["C", 0.8385, 0.0038, 0.6181], ["C", 0.671, 0.1677, 0.6194], ["C", 0.8364, 0.502, 0.6174], ["C", 0.002, 0.8349, 0.6169], ["C", 0.0012, 0.335, 0.6185], ["Si", 0.1672, 0.6663, 0.5743], ["Si", 0.3336, 0.0005, 0.574], ["Si", 0.1674, 0.1673, 0.5749], ["Si", 0.3335, 0.4996, 0.5741], ["Si", 0.5008, 0.834, 0.574], ["Si", 0.5, 0.3325, 0.5742], ["Si", 0.6663, 0.6669, 0.5741], ["Si", 0.8342, 0.001, 0.5744], ["Si", 0.6678, 0.1667, 0.5749], ["Si", 0.8339, 0.5001, 0.5741], ["Si", 0.0003, 0.8339, 0.5739], ["Si", 0.9997, 0.3332, 0.5745], ["C", 0.1667, 0.5, 0.5597], ["C", 0.3333, 0.8333, 0.5597], ["C", 0.1667, 1.0, 0.5597], ["C", 0.3333, 0.3333, 0.5597], ["C", 0.5, 0.6667, 0.5597], ["C", 0.5, 0.1667, 0.5597], ["C", 0.6667, 0.5, 0.5597], ["C", 0.8333, 0.8333, 0.5597], ["C", 0.6667, 1.0, 0.5597], ["C", 0.8333, 0.3333, 0.5597], ["C", 0.0, 0.6667, 0.5597], ["C", 0.0, 0.1667, 0.5597], ["Si", 0.1667, 0.5, 0.516], ["Si", 0.3333, 0.8333, 0.516], ["Si", 0.1667, 1.0, 0.516], ["Si", 0.3333, 0.3333, 0.516], ["Si", 0.5, 0.6667, 0.516], ["Si", 0.5, 0.1667, 0.516], ["Si", 0.6667, 0.5, 0.516], ["Si", 0.8333, 0.8333, 0.516], ["Si", 0.6667, 1.0, 0.516], ["Si", 0.8333, 0.3333, 0.516], ["Si", 0.0, 0.6667, 0.516], ["Si", 0.0, 0.1667, 0.516], ["C", 0.1667, 0.6667, 0.5014], ["C", 0.3333, 0.0, 0.5014], ["C", 0.1667, 0.1667, 0.5014], ["C", 0.3333, 0.5, 0.5014], ["C", 0.5, 0.8333, 0.5014], ["C", 0.5, 0.3333, 0.5014], ["C", 0.6667, 0.6667, 0.5014], ["C", 0.8333, 0.0, 0.5014], ["C", 0.6667, 0.1667, 0.5014], ["C", 0.8333, 0.5, 0.5014], ["C", 0.0, 0.8333, 0.5014], ["C", 0.0, 0.3333, 0.5014], ["Si", 0.1667, 0.6667, 0.4579], ["Si", 0.3333, 0.0, 0.4579], ["Si", 0.1667, 0.1667, 0.4579], ["Si", 0.3333, 0.5, 0.4579], ["Si", 0.5, 0.8333, 0.4579], ["Si", 0.5, 0.3333, 0.4579], ["Si", 0.6667, 0.6667, 0.4579], ["Si", 0.8333, 0.0, 0.4579], ["Si", 0.6667, 0.1667, 0.4579], ["Si", 0.8333, 0.5, 0.4579], ["Si", 0.0, 0.8333, 0.4579], ["Si", 0.0, 0.3333, 0.4579], ["C", 1.0, 0.5, 0.4435], ["C", 0.1667, 0.8333, 0.4435], ["C", 0.0, 0.0, 0.4435], ["C", 0.1667, 0.3333, 0.4435], ["C", 0.3333, 0.6667, 0.4435], ["C", 0.3333, 0.1667, 0.4435], ["C", 0.5, 0.5, 0.4435], ["C", 0.6667, 0.8333, 0.4435], ["C", 0.5, 1.0, 0.4435], ["C", 0.6667, 0.3333, 0.4435], ["C", 0.8333, 0.6667, 0.4435], ["C", 0.8333, 0.1667, 0.4435], ["Si", 1.0, 0.5, 0.3998], ["Si", 0.1667, 0.8333, 0.3998], ["Si", 0.0, 0.0, 0.3998], ["Si", 0.1667, 0.3333, 0.3998], ["Si", 0.3333, 0.6667, 0.3998], ["Si", 0.3333, 0.1667, 0.3998], ["Si", 0.5, 0.5, 0.3998], ["Si", 0.6667, 0.8333, 0.3998], ["Si", 0.5, 1.0, 0.3998], ["Si", 0.6667, 0.3333, 0.3998], ["Si", 0.8333, 0.6667, 0.3998], ["Si", 0.8333, 0.1667, 0.3998], ["C", 0.1667, 0.6667, 0.3853], ["C", 0.3333, 0.0, 0.3853], ["C", 0.1667, 0.1667, 0.3853], ["C", 0.3333, 0.5, 0.3853], ["C", 0.5, 0.8333, 0.3853], ["C", 0.5, 0.3333, 0.3853], ["C", 0.6667, 0.6667, 0.3853], ["C", 0.8333, 0.0, 0.3853], ["C", 0.6667, 0.1667, 0.3853], ["C", 0.8333, 0.5, 0.3853], ["C", 0.0, 0.8333, 0.3853], ["C", 0.0, 0.3333, 0.3853], ["H", 0.1667, 0.6667, 0.3606], ["H", 0.3333, 0.0, 0.3606], ["H", 0.1667, 0.1667, 0.3606], ["H", 0.3333, 0.5, 0.3606], ["H", 0.5, 0.8333, 0.3606], ["H", 0.5, 0.3333, 0.3606], ["H", 0.6667, 0.6667, 0.3606], ["H", 0.8333, 0.0, 0.3606], ["H", 0.6667, 0.1667, 0.3606], ["H", 0.8333, 0.5, 0.3606], ["H", 0.0, 0.8333, 0.3606], ["H", 0.0, 0.3333, 0.3606], ["Si", 0.9999, 0.5016, 0.0022], ["Si", 0.1603, 0.8316, 0.0006], ["Si", 0.9909, 0.9942, 0.0013], ["Si", 0.1617, 0.332, 0.9998], ["Si", 0.3317, 0.6655, 0.9989], ["Si", 0.3314, 0.1642, 0.9982], ["Si", 0.4976, 0.4962, 0.9977], ["Si", 0.6605, 0.8327, 0.0008], ["Si", 0.4948, 0.995, 0.9982], ["Si", 0.6699, 0.3307, 0.9994], ["Si", 0.8294, 0.6649, 0.9994], ["Si", 0.8292, 0.1644, 0.0023], ["C", 0.1664, 0.6676, 0.0146], ["C", 0.3298, 0.9978, 0.0133], ["C", 0.1626, 0.1637, 0.013], ["C", 0.3316, 0.4979, 0.0137], ["C", 0.4951, 0.8311, 0.0149], ["C", 0.5003, 0.331, 0.0129], ["C", 0.6633, 0.6651, 0.0133], ["C", 0.8287, 0.9985, 0.0157], ["C", 0.6615, 0.1624, 0.0142], ["C", 0.8318, 0.5001, 0.0146], ["C", 0.995, 0.8304, 0.015], ["C", 0.9965, 0.3325, 0.0152], ["Si", 0.1673, 0.6672, 0.0582], ["Si", 0.333, 0.9996, 0.0574], ["Si", 0.1662, 0.1662, 0.0574], ["Si", 0.3336, 0.5, 0.0575], ["Si", 0.4987, 0.8327, 0.058], ["Si", 0.5001, 0.3329, 0.0572], ["Si", 0.6657, 0.666, 0.0575], ["Si", 0.8323, 0.9996, 0.0587], ["Si", 0.6649, 0.1655, 0.0579], ["Si", 0.8328, 0.5002, 0.0581], ["Si", 0.9989, 0.8325, 0.0583], ["Si", 0.9996, 0.3332, 0.0585], ["C", 0.1667, 0.5, 0.0725], ["C", 0.3333, 0.8333, 0.0725], ["C", 0.1667, 1.0, 0.0725], ["C", 0.3333, 0.3333, 0.0725], ["C", 0.5, 0.6667, 0.0725], ["C", 0.5, 0.1667, 0.0725], ["C", 0.6667, 0.5, 0.0725], ["C", 0.8333, 0.8333, 0.0725], ["C", 0.6667, 1.0, 0.0725], ["C", 0.8333, 0.3333, 0.0725], ["C", 0.0, 0.6667, 0.0725], ["C", 0.0, 0.1667, 0.0725], ["Si", 0.1667, 0.5, 0.1162], ["Si", 0.3333, 0.8333, 0.1162], ["Si", 0.1667, 1.0, 0.1162], ["Si", 0.3333, 0.3333, 0.1162], ["Si", 0.5, 0.6667, 0.1162], ["Si", 0.5, 0.1667, 0.1162], ["Si", 0.6667, 0.5, 0.1162], ["Si", 0.8333, 0.8333, 0.1162], ["Si", 0.6667, 1.0, 0.1162], ["Si", 0.8333, 0.3333, 0.1162], ["Si", 0.0, 0.6667, 0.1162], ["Si", 0.0, 0.1667, 0.1162], ["C", 0.1667, 0.6667, 0.1307], ["C", 0.3333, 0.0, 0.1307], ["C", 0.1667, 0.1667, 0.1307], ["C", 0.3333, 0.5, 0.1307], ["C", 0.5, 0.8333, 0.1307], ["C", 0.5, 0.3333, 0.1307], ["C", 0.6667, 0.6667, 0.1307], ["C", 0.8333, 0.0, 0.1307], ["C", 0.6667, 0.1667, 0.1307], ["C", 0.8333, 0.5, 0.1307], ["C", 0.0, 0.8333, 0.1307], ["C", 0.0, 0.3333, 0.1307], ["Si", 0.1667, 0.6667, 0.1743], ["Si", 0.3333, 0.0, 0.1743], ["Si", 0.1667, 0.1667, 0.1743], ["Si", 0.3333, 0.5, 0.1743], ["Si", 0.5, 0.8333, 0.1743], ["Si", 0.5, 0.3333, 0.1743], ["Si", 0.6667, 0.6667, 0.1743], ["Si", 0.8333, 0.0, 0.1743], ["Si", 0.6667, 0.1667, 0.1743], ["Si", 0.8333, 0.5, 0.1743], ["Si", 0.0, 0.8333, 0.1743], ["Si", 0.0, 0.3333, 0.1743], ["C", 1.0, 0.5, 0.1886], ["C", 0.1667, 0.8333, 0.1886], ["C", 0.0, 0.0, 0.1886], ["C", 0.1667, 0.3333, 0.1886], ["C", 0.3333, 0.6667, 0.1886], ["C", 0.3333, 0.1667, 0.1886], ["C", 0.5, 0.5, 0.1886], ["C", 0.6667, 0.8333, 0.1886], ["C", 0.5, 1.0, 0.1886], ["C", 0.6667, 0.3333, 0.1886], ["C", 0.8333, 0.6667, 0.1886], ["C", 0.8333, 0.1667, 0.1886], ["Si", 1.0, 0.5, 0.2323], ["Si", 0.1667, 0.8333, 0.2323], ["Si", 0.0, 0.0, 0.2323], ["Si", 0.1667, 0.3333, 0.2323], ["Si", 0.3333, 0.6667, 0.2323], ["Si", 0.3333, 0.1667, 0.2323], ["Si", 0.5, 0.5, 0.2323], ["Si", 0.6667, 0.8333, 0.2323], ["Si", 0.5, 1.0, 0.2323], ["Si", 0.6667, 0.3333, 0.2323], ["Si", 0.8333, 0.6667, 0.2323], ["Si", 0.8333, 0.1667, 0.2323], ["C", 0.1667, 0.6667, 0.2469], ["C", 0.3333, 0.0, 0.2469], ["C", 0.1667, 0.1667, 0.2469], ["C", 0.3333, 0.5, 0.2469], ["C", 0.5, 0.8333, 0.2469], ["C", 0.5, 0.3333, 0.2469], ["C", 0.6667, 0.6667, 0.2469], ["C", 0.8333, 0.0, 0.2469], ["C", 0.6667, 0.1667, 0.2469], ["C", 0.8333, 0.5, 0.2469], ["C", 0.0, 0.8333, 0.2469], ["C", 0.0, 0.3333, 0.2469], ["H", 0.1667, 0.6667, 0.2716], ["H", 0.3333, 0.0, 0.2716], ["H", 0.1667, 0.1667, 0.2716], ["H", 0.3333, 0.5, 0.2716], ["H", 0.5, 0.8333, 0.2716], ["H", 0.5, 0.3333, 0.2716], ["H", 0.6667, 0.6667, 0.2716], ["H", 0.8333, 0.0, 0.2716], ["H", 0.6667, 0.1667, 0.2716], ["H", 0.8333, 0.5, 0.2716], ["H", 0.0, 0.8333, 0.2716], ["H", 0.0, 0.3333, 0.2716], ["Hf", 0.3729, 0.1046, 0.7731], ["Hf", 0.512, 0.9173, 0.8151], ["O", 0.6732, 0.3449, 0.67], ["O", 0.5254, 0.1075, 0.8363], ["N", 0.3315, 0.67, 0.9585], ["O", 0.4292, 0.3046, 0.8396], ["O", 0.5169, 0.7842, 0.8493], ["O", 0.372, 0.6732, 0.6692], ["O", 0.9528, 0.9613, 0.9641], ["O", 0.0404, 0.2548, 0.7918], ["N", 0.9604, 0.7429, 0.8497], ["Hf", 0.3038, 0.1631, 0.9156], ["O", 0.1485, 0.646, 0.7845], ["Hf", 0.8672, 0.001, 0.7027], ["N", 0.7003, 0.5902, 0.8933], ["N", 0.6196, 0.5606, 0.7817], ["Hf", 0.3263, 0.485, 0.9354], ["O", 0.5056, 0.7708, 0.7816], ["O", 0.1072, 0.9889, 0.9189], ["O", 0.0183, 0.1861, 0.7274], ["N", 0.4976, 0.49, 0.9577], ["O", 0.2609, 0.0479, 0.8749], ["Hf", 0.6428, 0.7464, 0.8813], ["O", 0.4001, 0.9266, 0.7769], ["O", 0.1893, 0.5062, 0.7251], ["O", 0.3178, 0.8249, 0.8369], ["O", 0.3753, 0.3588, 0.7219], ["Al", 0.0036, 0.8605, 0.7552], ["O", 0.7014, 0.4973, 0.7232], ["O", 0.3272, 0.7922, 0.9061], ["Al", 0.1217, 0.1914, 0.764], ["O", 0.4902, 0.9821, 0.9607], ["O", 0.8502, 0.8435, 0.7319], ["O", 0.9129, 0.1872, 0.9077], ["O", 0.727, 0.0776, 0.8104], ["O", 0.9979, 0.9959, 0.6705], ["O", 0.2902, 0.5139, 0.7874], ["O", 0.2364, 0.3017, 0.9054], ["O", 0.05, 0.1184, 0.8533], ["Hf", 0.9015, 0.5935, 0.7003], ["Al", 0.5751, 0.4285, 0.8657], ["O", 0.8336, 0.6703, 0.6679], ["N", 0.2322, 0.9981, 0.8103], ["Hf", 0.346, 0.4958, 0.6989], ["O", 0.1642, 0.8339, 0.6681], ["Al", 0.8704, 0.5858, 0.8792], ["O", 0.604, 0.2803, 0.785], ["O", 0.6834, 0.8598, 0.67], ["O", 0.8838, 0.413, 0.7945], ["O", 0.5781, 0.5785, 0.8423], ["Hf", 0.6549, 0.7462, 0.757], ["Hf", 0.8138, 0.9976, 0.9342], ["O", 0.0066, 0.7144, 0.9093], ["Hf", 0.0034, 0.3557, 0.7054], ["Hf", 0.6563, 0.4716, 0.9324], ["O", 0.5113, 0.3131, 0.9014], ["Hf", 0.4219, 0.4464, 0.8055], ["O", 0.132, 0.8172, 0.9625], ["O", 0.8258, 0.4348, 0.9072], ["O", 0.8946, 0.4278, 0.7293], ["O", 0.1113, 0.4815, 0.9095], ["Hf", 0.0797, 0.2995, 0.8746], ["O", 0.1553, 0.3421, 0.9624], ["O", 0.9935, 0.4994, 0.6712], ["Al", 0.9773, 0.8273, 0.9393], ["O", 0.7616, 0.8542, 0.7951], ["Hf", 0.0253, 0.9315, 0.8743], ["O", 0.305, 0.2633, 0.7791], ["Hf", 0.7804, 0.7032, 0.819], ["O", 0.1009, 0.5914, 0.8456], ["O", 0.3449, 0.1552, 0.6716], ["O", 0.334, 0.1626, 0.9608], ["O", 0.4865, 0.9913, 0.6698], ["O", 0.6524, 0.8483, 0.9632], ["Hf", 0.9057, 0.0573, 0.814], ["O", 0.8159, 0.8794, 0.8504], ["O", 0.0075, 0.0153, 0.7785], ["O", 0.0101, 0.5088, 0.9638], ["O", 0.7395, 0.438, 0.8494], ["O", 0.8536, 0.8631, 0.9086], ["Hf", 0.3172, 0.6962, 0.7583], ["O", 0.7025, 0.3404, 0.9615], ["Hf", 0.7328, 0.2702, 0.8239], ["Hf", 0.5159, 0.3175, 0.7008], ["O", 0.338, 0.8276, 0.7202], ["O", 0.4514, 0.1368, 0.7255], ["O", 0.48, 0.6743, 0.7255], ["O", 0.8319, 0.1642, 0.9639], ["O", 0.1676, 0.3619, 0.6711], ["Hf", 0.3077, 0.6718, 0.8658], ["O", 0.6814, 0.9545, 0.7259], ["O", 0.492, 0.4782, 0.6694], ["O", 0.9298, 0.292, 0.8439], ["O", 0.8302, 0.6643, 0.9606], ["N", 0.9215, 0.7031, 0.7841], ["Hf", 0.9017, 0.3428, 0.9336], ["O", 0.43, 0.612, 0.8982], ["O", 0.8614, 0.1747, 0.6735], ["O", 0.1884, 0.011, 0.7433], ["Al", 0.3582, 0.1105, 0.8408], ["Hf", 0.1169, 0.7755, 0.8166], ["Hf", 0.5174, 0.8574, 0.6969], ["O", 0.2378, 0.4544, 0.8471], ["Hf", 0.1536, 0.6765, 0.9322], ["O", 0.6262, 0.9024, 0.9097], ["Hf", 0.7663, 0.4781, 0.7672], ["Hf", 0.2619, 0.9555, 0.7046], ["O", 0.046, 0.7645, 0.723], ["Hf", 0.0898, 0.4555, 0.8096], ["Al", 0.4793, 0.8396, 0.9376]]}, "definitions": "The barrier for holes is the channel's valence edge less the insulator's, and that for electrons is the insulator's conduction edge less the channel's. By our own rule, the glass's valence edge passes over one filled level for every 20 anions, which in oxides usually puts it 0.2 to 0.7 eV under the highest, and with nitrogen can put it further. Its conduction edge passes over up to as many empty levels that are spread over fewer than ten atoms.", "run_times": ["r²SCAN and HSE06 on the channel's crystal (8 atoms): 8 s on 16 vCPUs (Intel Xeon).", "melt, quench and vibrations of the glass with PET-MAD, 6 runs (104 atoms): 1,847 to 2,560 s each on 4 vCPUs (AMD EPYC).", "r²SCAN relaxation of the glass in the DFT code, 6 runs (104 atoms): 311 to 890 s each on 16 vCPUs (Intel Xeon).", "levels of the glass in the DFT code, once with HSE06 and twice with dielectric-dependent PBE0, 6 runs (104 atoms): 558 to 690 s each on 16 vCPUs (Intel Xeon).", "melt and quench of the insulator on the channel with PET-MAD, 10 runs (278 atoms): 797 to 2,827 s each on 16 vCPUs (AMD EPYC, Intel Xeon).", "r²SCAN relaxation of the stack in the DFT code, 10 runs (374 atoms): 244 to 750 s each on 16 vCPUs (Intel Xeon)."]}